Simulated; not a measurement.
{"formula": "BaSr2Si3O9", "space_group": "P-1", "property": "spin–orbit splittings at the band edges", "method": {"name": "r²SCAN with spin–orbit coupling", "program": "dft", "known_error": "In our tests on 11 semiconductors with no atom heavier than tellurium, r²SCAN's split-off energies were typically 5% under the measured ones (in Carrier and Wei, arXiv:cond-mat/0403409), while its gaps are usually too narrow, and its spin splittings have had only one test against measurement (Sakano et al., arXiv:1205.3005)."}, "notes": ["The bands, and so the gap, were made self-consistent with spin–orbit coupling, with no atom moved.", "The crystal has an inversion, which with time reversal keeps every level twofold, so no band's spins are split.", "The remaining notes are on the crystal's structure and ground state.", "The gap in r²SCAN is typically 20 to 30% too narrow, by our tests."], "structure": {"cell": {"a": 6.93, "b": 6.949, "c": 9.882, "alpha": 82.87, "beta": 69.8, "gamma": 77.03}, "sites": [["Ba", "2i", 0.1932, 0.0617, 0.1529], ["Sr", "2i", 0.2548, 0.736, 0.5019], ["Sr", "2i", 0.4307, 0.571, 0.831], ["Si", "2i", 0.013, 0.5597, 0.2025], ["Si", "2i", 0.2233, 0.2293, 0.5238], ["Si", "2i", 0.3415, 0.1058, 0.7853], ["O", "2i", 0.0029, 0.3526, 0.6421], ["O", "2i", 0.109, 0.2431, 0.8734], ["O", "2i", 0.1147, 0.6173, 0.761], ["O", "2i", 0.1532, 0.1209, 0.4207], ["O", "2i", 0.2496, 0.4932, 0.1012], ["O", "2i", 0.3081, 0.0535, 0.6361], ["O", "2i", 0.3824, 0.9149, 0.8875], ["O", "2i", 0.3903, 0.3684, 0.4488], ["O", "2i", 0.4764, 0.7708, 0.2482]], "relaxed_in": "r²SCAN", "starting_structure": "a guess, made by putting other elements into another crystal's structure, and relaxing or resizing it with learned potentials"}, "values": {"r²SCAN_gap_without_the_coupling_eV": 5.23, "r²SCAN_gap_with_the_coupling_eV": 5.23, "valence_top_at": "Γ", "conduction_bottom_at": "Γ", "valence_spin_splitting_meV": 0, "valence_spin_splitting_coefficient_α_eV_Å": 0, "conduction_spin_splitting_meV": 0, "conduction_spin_splitting_coefficient_α_eV_Å": 0}, "ground_state": {"method": "r²SCAN", "program": "dft", "energy_above_hull_meV_per_atom": 2, "magnetic_order": "none"}, "notes_on_the_results": {"notes": ["Without the coupling, neither edge is a threefold level that lies clear of the other bands, so no split-off energy is given."]}, "run_times": {"this_property": ["r²SCAN+SOC single point with band energies (30 atoms, 24 k-points, with a search for the band edges over many further k-points): 34 s on 16 vCPUs (AMD EPYC)."]}}